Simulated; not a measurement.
{"formula": "LaY2SnC", "space_group": "P4/mmm", "property": "Mössbauer parameters", "of": {"nucleus": "119Sn"}, "method": {"name": "r²SCAN", "program": "dft", "known_error": "In our tests its isomer shifts missed 27 measured ones by 0.12 mm/s on average, and its splittings were typically a quarter off, and too large for tin(II)."}, "notes": ["The parameters are for atoms at rest. Velocities are for the γ ray of 23.87 keV. The splitting has the sign of eQVzz, for the excited level's tabulated quadrupole moment Q of −132 mb (Stone, IAEA, INDC(NDS)-0833, 2021).", "The isomer shift is against CaSnO₃ or SnO₂, from the density at the nucleus by a straight line that is fitted to the measured shifts of 27 sites. How well it ranks similar crystals hasn't been tested.", "Spin–orbit coupling is left out, which can move the gradients at and beside Sn. In our tests it moved some heavy elements' by next to nothing, and Bi's in Bi₂Se₃ by over half."], "values": {"sites": {"Sn": {"isomer_shift_mm_per_s": 1.72, "quadrupole_splitting_mm_per_s": -0.59, "Vzz_1e21_V_per_m2": 7.13, "asymmetry": 0, "Vzz_axis": "along c"}}}, "structure": {"cell": {"a": 4.934, "c": 5.178}, "sites": [["La", "1a", 0, 0, 0], ["Y", "2e", 0, 0.5, 0.5], ["Sn", "1c", 0.5, 0.5, 0], ["C", "1b", 0, 0, 0.5]], "relaxed_in": "r²SCAN", "starting_structure": "a calculated one from the Alexandria database"}, "ground_state": {"method": "r²SCAN", "program": "dft", "energy_above_hull_meV_per_atom": 43, "magnetic_order": "none"}, "notes_on_the_results": {"notes": ["By Löwdin's projections, Sn's valence shell holds 1.39 s and 3.24 p electrons, of which the p orbital along the axis of Vzz holds 1.08 electrons, and the two across it 1.08 each on average. These counts move charge from anions to cations, so they compare only between sites with like neighbours, and to about 0.03 electron. In our tests an imbalance of under 0.2 electron followed the gradient poorly. In a few test crystals an s electron was worth about +3.6 mm/s of shift, and a p electron −0.4."]}, "run_times": {"this_property": ["r²SCAN single point with electric field gradients, 2 runs (5 atoms): 17 s (1,452 k-points) and 27 s (3,136 k-points) on 4 vCPUs (AMD EPYC).", "r²SCAN single point (5 atoms, 686 k-points): 13 s on 4 vCPUs (AMD EPYC).", "Together these used 3.8 vCPU-minutes."]}}